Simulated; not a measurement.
{"conductor": "CuAl2 (θ phase)", "boundary": "Σ5 (310)[001] symmetric tilt boundary", "disorientation_deg": 36.9, "guest": "Ru in place of Al", "series": ["The resistance that guests add to the Σ5 (310)[001] symmetric tilt boundary of CuAl2 (θ phase)", "The resistance that Ru adds to conductors' grain boundaries"], "method": "Landauer transmission at zero bias between two semi-infinite perfect crystals, from plane-wave PAW DFT in our DFT code, in r²SCAN, PBEsol and LAK (the meta-GGA of Lebeda, Aschebrock and Kümmel), all on one structure. The junction's potential comes from a slab of 162 atoms, with about 15 Å or more of each crystal, k-points that span 38 Å or more, a Gaussian smearing of 0.1 eV and no search for lower electronic states. Each crystal's potential comes from a bulk run of its own. The plane waves fade out smoothly around 450 eV in r²SCAN, 360 eV in PBEsol and 570 eV in LAK. The conductance per area, G, is averaged over the electrons' energies at 300 K, with the atoms at rest, and is summed over 1,203 inequivalent k-points in r²SCAN, which the program refined. With G₁ and G₂ the perfect crystals' ballistic conductances, the specific resistance is 1/G − (1/G₁ + 1/G₂)/2, a formula that takes the arriving electrons' directions to be randomised. 1 fΩ m² is 10⁻¹⁵ Ω m². Those sizes and methods are of the cell with 2.2 guests per nm². The clean boundary has the same cutoffs, in its own repeat.", "structure_found_by": "The clean boundary is flat, ordered and at 0 K. 829 trials on interatomic potentials, ranked by the learned potential PET-MAD, proposed its forms, at the crystal's own composition. r²SCAN relaxed the best in a periodic bicrystal, whose boundaries are about 13 Å apart, and this is the lowest that ended soundly, or the simplest that ties with it. It was then set between two perfect crystals at r²SCAN's lattice, which were held at the offset of that bicrystal's grains, and r²SCAN relaxed the 21 Å between them again, in a slab with about 7 Å or more of each. At 1.1 guests per nm², a learned potential proposed the guest's sites, r²SCAN relaxed 9 of them, and the lowest sound one was taken. Each denser cell starts from that site in a smaller repeat, with no new search, so it needn't be the lowest form at its coverage, and whether it would form wasn't calculated. Every cell was relaxed as a bicrystal with guests at one of its two boundaries, whose grains could part and slide, and then between perfect crystals as the clean one was. The guests are an ordered array, and not a random one. The dilute guest had no moment over 0.1 μB, so no cell has spin.", "tests": "On 15 ordered grain boundaries in 11 conductors, 25 Å of each crystal in the slab changed the resistance by at most 0.5%. Relaxing a region about 10 Å thicker around each of those boundaries changed its resistance by at most 2%. As a second code, SIESTA with TBtrans repeated 200 of our smaller ordered boundaries in PBEsol, on the same structures and by the same formula. Of those, 95 had a guest, and 183 were drawn at random. It gave no result on 2 more. Our DFT code's whole resistance differed from SIESTA's by a median 1.3%, and by at most 20%. In seven null tests, in which the guest was the host's own atom in a shaken supercell, the resistance came within 1.5% of the clean boundary's, and our margin for a real change is twice that. Without the refined run, what the guests add in the main method moved by a median 0.2% of the clean boundary's resistance, and by at most 3%, in 51 cells of 19 cases. A null test at copper's coherent twin was then 3.6% off, so without that run the margin is 7% at a boundary that reflects under a tenth.", "lab_check": "We found no usable measurement of what a known amount of an impurity adds to a boundary's resistance. On elemental metals' clean boundaries this method missed its lab check, as in earlier studies, since real polycrystals resisted up to several times as much.", "doubts": ["Some of these results are doubtful; see the notes after them."], "the_dilute_site": {"about": "In r²SCAN, PBEsol and RPBE, on r²SCAN's structures, scaled to each method's lattice, at a fixed length and at 0 K. A negative energy favours the boundary over the guest's lowest such site in the bulk. In 20 tests, twice the area moved such an energy by about 0.04 eV on average (3 to 6% of the mean size), and by 0.2 eV at most. The lab check above isn't of these energies.", "sort": "in place of Al", "distance_from_the_boundary's_plane_A": 0.0, "segregation_energy_eV": {"r²SCAN": -0.72, "PBEsol": -0.71, "RPBE": -0.73}}, "by_coverage": [{"guests_per_nm2": 1.1, "guests'_spacing_along_their_rows_and_between_those_A": [9.6, 9.5], "doubts": ["Some of these results are doubtful; see the notes after them."], "results": {"r²SCAN": {"specific_resistance_fOhm_m2": 0.725, "conductance_per_fOhm_m2": 0.554, "perfect_crystal's_ballistic_conductance_per_fOhm_m2": 0.926, "percent_of_channels_reflected": 40.2, "program's_estimate_of_the_k_sum's_error_in_the_conductance_percent": 0.7}, "PBEsol": {"specific_resistance_fOhm_m2": 0.671, "conductance_per_fOhm_m2": 0.5826, "perfect_crystal's_ballistic_conductance_per_fOhm_m2": 0.956, "percent_of_channels_reflected": 39.1, "program's_estimate_of_the_k_sum's_error_in_the_conductance_percent": 0.7}, "LAK": {"specific_resistance_fOhm_m2": 0.753, "conductance_per_fOhm_m2": 0.5398, "perfect_crystal's_ballistic_conductance_per_fOhm_m2": 0.91, "percent_of_channels_reflected": 40.7, "program's_estimate_of_the_k_sum's_error_in_the_conductance_percent": 0.7}}, "clean_boundary's_specific_resistance_fOhm_m2": {"r²SCAN": 0.502, "PBEsol": 0.447, "LAK": 0.524}, "added_resistance_fOhm_m2": {"r²SCAN": 0.223, "PBEsol": 0.224, "LAK": 0.229}, "added_as_percent_of_the_clean": {"r²SCAN": 44, "PBEsol": 50, "LAK": 44}, "agreement": "All 3 methods with a value have it raise the resistance, by 44% to 50%.", "in_r²SCAN": {"guest's_neighbours_within_1.25_times_its_shortest_bonds_A": {"Al": [2.53, 2.53, 2.56, 2.56, 2.59, 2.74, 2.93, 2.93], "Cu": [2.63, 2.89]}, "widening_over_the_clean_boundary_A": -0.02, "grains'_slide_from_the_start_A": 0.0, "largest_change_in_a_distance_under_3.5_A_from_the_start_A": 0.03, "guest's_Bader_charge_e": -3.13}, "notes_on_the_results": {"doubts": ["In r²SCAN and PBEsol and LAK this cell or the clean one lacks the second, refined self-consistent run, so their difference is less sure."]}}, {"guests_per_nm2": 2.2, "guests'_spacing_along_their_rows_and_between_those_A": [4.8, 9.5], "doubts": ["Some of these results are doubtful; see the notes after them."], "results": {"r²SCAN": {"specific_resistance_fOhm_m2": 0.852, "conductance_per_fOhm_m2": 0.5169, "perfect_crystal's_ballistic_conductance_per_fOhm_m2": 0.924, "percent_of_channels_reflected": 44.1, "program's_estimate_of_the_k_sum's_error_in_the_conductance_percent": 0.8}, "PBEsol": {"specific_resistance_fOhm_m2": 0.81, "conductance_per_fOhm_m2": 0.5386, "perfect_crystal's_ballistic_conductance_per_fOhm_m2": 0.956, "percent_of_channels_reflected": 43.6, "program's_estimate_of_the_k_sum's_error_in_the_conductance_percent": 0.7}, "LAK": {"specific_resistance_fOhm_m2": 0.881, "conductance_per_fOhm_m2": 0.5044, "perfect_crystal's_ballistic_conductance_per_fOhm_m2": 0.908, "percent_of_channels_reflected": 44.5, "program's_estimate_of_the_k_sum's_error_in_the_conductance_percent": 0.8}}, "clean_boundary's_specific_resistance_fOhm_m2": {"r²SCAN": 0.502, "PBEsol": 0.447, "LAK": 0.524}, "added_resistance_fOhm_m2": {"r²SCAN": 0.35, "PBEsol": 0.363, "LAK": 0.357}, "added_as_percent_of_the_clean": {"r²SCAN": 70, "PBEsol": 81, "LAK": 68}, "agreement": "All 3 methods with a value have it raise the resistance, by 68% to 81%.", "in_r²SCAN": {"guest's_neighbours_within_1.25_times_its_shortest_bonds_A": {"Al": [2.53, 2.53, 2.59, 2.59, 2.62, 2.79, 2.9, 2.9], "Cu": [2.65, 2.87]}, "widening_over_the_clean_boundary_A": -0.1, "grains'_slide_from_the_start_A": 0.0, "largest_change_in_a_distance_under_3.5_A_from_the_start_A": 0.17, "guest's_Bader_charge_e": "left out, as the program doubted its basins"}, "notes_on_the_results": {"doubts": ["In r²SCAN and PBEsol and LAK this cell or the clean one lacks the second, refined self-consistent run, so their difference is less sure."]}}], "the_boundary": {"about": "In r²SCAN, for the clean boundary in the periodic bicrystal. A bond joins unlike atoms within 3.2 Å. An atom is disturbed if its neighbours lie, as a root mean square, over a tenth of the shortest bond from their places in either grain.", "lattice_constants_A": [6.001, 6.001, 4.8], "energy_J_m2": 0.273, "excess_volume_A3_per_A2": 0.07, "repeat's_area_A2": 45.5, "the_boundary's_plane_is": "a mirror", "disturbed_atoms_per_nm2": 22.0, "net_bonds_missing_per_nm2": 0.0, "shortest_distances_A": {"bicrystal": {"Al–Al": 2.64, "Al–Cu": 2.38, "Cu–Cu": 2.35}, "bulk": {"Al–Al": 2.7, "Al–Cu": 2.56, "Cu–Cu": 2.4}}}, "structure_at_2.2_guests_per_nm2": {"guest's_place_among_the_atoms_between_counted_from_0": 33, "repeat_in_the_plane_A": [[4.7997, 0.0, 0.0], [2.3999, 9.4891, 0.0]], "lower_crystal": {"fills_the_heights_below_A": 2.871, "vectors_A": [[4.7997, 0.0, 0.0], [-2.3999, 9.4891, 0.0], [-2.3999, 3.7956, 1.8978]], "atoms_A": [["Cu", 1.207, 2.855, 5.718], ["Cu", 3.607, 2.855, 5.718], ["Al", 0.007, -0.596, 7.876], ["Al", 2.407, 4.409, 7.356], ["Al", 0.007, 2.596, 7.96], ["Al", 2.407, 1.218, 7.271]]}, "atoms_between_A": [["Al", 4.812, 3.116, 3.471], ["Al", 4.807, 6.312, 3.55], ["Cu", 6.01, 8.549, 3.815], ["Cu", 3.607, 8.549, 3.81], ["Al", 2.412, 1.293, 4.081], ["Al", 2.41, 4.504, 4.166], ["Al", 2.41, 6.918, 5.373], ["Al", 4.813, 0.619, 5.45], ["Cu", 1.217, 2.855, 5.708], ["Cu", 3.614, 2.856, 5.707], ["Al", 4.819, 5.1, 5.969], ["Al", 4.809, 8.282, 6.055], ["Al", 2.395, 1.199, 7.249], ["Al", 2.42, 4.419, 7.318], ["Cu", 3.611, 6.654, 7.612], ["Cu", 6.017, 6.651, 7.619], ["Al", 2.408, 8.892, 7.849], ["Al", 4.805, 2.547, 7.94], ["Al", 4.8, 4.978, 9.118], ["Al", 4.812, 8.201, 9.227], ["Cu", 3.579, 0.927, 9.491], ["Cu", 1.196, 0.914, 9.527], ["Al", 2.378, 3.16, 9.686], ["Al", 2.388, 6.393, 9.864], ["Al", 4.766, 2.43, 11.102], ["Al", 2.32, 8.848, 11.136], ["Cu", 3.559, 4.701, 11.312], ["Cu", 1.206, 4.661, 11.333], ["Al", 4.722, 6.866, 11.629], ["Al", 2.295, 0.587, 11.84], ["Al", 2.348, 5.962, 13.296], ["Al", 4.766, 4.008, 13.296], ["Cu", 3.478, 8.328, 13.296], ["Ru", 4.329, 1.254, 13.296], ["Cu", 5.887, 8.233, 13.296], ["Al", 2.377, 3.005, 13.298], ["Al", 2.295, 0.586, 14.753], ["Al", 4.722, 6.866, 14.964], ["Cu", 1.206, 4.66, 15.26], ["Cu", 3.559, 4.701, 15.281], ["Al", 2.32, 8.848, 15.457], ["Al", 4.766, 2.43, 15.491], ["Al", 2.388, 6.393, 16.728], ["Al", 2.379, 3.16, 16.907], ["Cu", 1.197, 0.913, 17.066], ["Cu", 3.579, 0.927, 17.102], ["Al", 4.812, 8.201, 17.366], ["Al", 4.801, 4.977, 17.474], ["Al", 4.806, 2.546, 18.653], ["Al", 2.409, 8.891, 18.743], ["Cu", 6.017, 6.65, 18.973], ["Cu", 3.611, 6.654, 18.981], ["Al", 2.421, 4.418, 19.275], ["Al", 2.396, 1.198, 19.343], ["Al", 4.81, 8.282, 20.538], ["Al", 4.82, 5.099, 20.624], ["Cu", 3.614, 2.855, 20.886], ["Cu", 1.217, 2.854, 20.885], ["Al", 4.814, 0.618, 21.143], ["Al", 2.411, 6.917, 21.22], ["Al", 2.41, 4.503, 22.427], ["Al", 2.412, 1.293, 22.512], ["Cu", 3.608, 8.548, 22.783], ["Cu", 6.01, 8.548, 22.778], ["Al", 4.808, 6.311, 23.042], ["Al", 4.813, 3.115, 23.122]], "upper_crystal": {"fills_the_heights_above_A": 23.722, "vectors_A": [[-4.7997, 0.0, 0.0], [2.3999, -9.4891, 0.0], [2.3999, -3.7956, 1.8978]], "atoms_A": [["Cu", 1.208, 0.957, 17.079], ["Cu", -1.192, 0.957, 17.079], ["Al", 2.408, 4.408, 19.237], ["Al", 0.008, -0.596, 18.717], ["Al", 2.408, 1.217, 19.322], ["Al", 0.008, 2.595, 18.633]]}}, "notes_on_the_results": {"doubts": ["Its disturbed atoms lie in separate layers, or spread over more than 9 Å, so it may include a fault beside the named boundary, and its values are those of the whole."]}, "run_times": ["r²SCAN relaxation between two leads, in our DFT code (114 atoms): 16 s on one H200.", "r²SCAN relaxation of a bicrystal and its third vector, in our DFT code, 2 runs (84 to 168 atoms): 62 to 154 s each on 32 vCPUs (AMD EPYC 9755).", "r²SCAN relaxation of a bicrystal and its third vector, in our DFT code, 2 runs (84 to 168 atoms): 10 to 11 s each on one H100.", "r²SCAN relaxation between two leads, in our DFT code, 2 runs (114 to 228 atoms): 102 to 284 s each on 32 vCPUs (AMD EPYC, AMD EPYC 9755).", "r²SCAN transmission in our DFT code, 2 runs (162 to 324 atoms): 82 to 330 s each on one H100.", "PBEsol transmission in our DFT code (324 atoms): 242 s on one H100.", "LAK transmission in our DFT code, 2 runs (162 to 324 atoms): 117 to 447 s each on one H100.", "PBEsol transmission in our DFT code, 2 runs (162 atoms): 914 to 2,751 s each on 32 vCPUs (AMD EPYC 9755, Intel Xeon).", "r²SCAN transmission in our DFT code (162 atoms): 2,136 s on 32 vCPUs (AMD EPYC).", "LAK transmission in our DFT code (162 atoms): 2,167 s on 32 vCPUs (AMD EPYC)."]}